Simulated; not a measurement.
{"formula": "Y2ZnO4", "space_group": "C2/m", "property": "point defect", "of": {"defect": "Li on Zn's site"}, "method": {"name": "DD-RSH-CAM supercell at one k-point, with the atoms held where r²SCAN left them after a search in PBEsol, and corrected for its size", "program": "VASP 6.6.1, with our DFT code for the band gap and the permittivities, and pydefect 0.10.1 for the correction", "known_error": "Four deep acceptors' levels were 0.4 to 1.2 eV deeper than measured."}, "notes": ["Charges from +1 to −1 were calculated, in a supercell of 70 atoms whose images lie 9.7 Å apart. There, at one mean-value k-point, away from Γ, VASP relaxed nine defect structures with PBEsol, and then, with r²SCAN, the best at each charge that the defect held. A relaxation stops, often at its first step in the second functional, once it is predicted to gain under 4 meV more in the first or 8 meV in the second, and that gain is counted. One that runs out of steps may have up to 50 meV left. The size correction (after Kumagai and Oba) uses a static permittivity of 11 to 25 by axis.", "This Li has no valence electron left to give once the defect's charge is −1, so at +1 the further holes are on the host's atoms. Only the nearest neighbours are listed, so longer bonds may be left out.", "In our tests on nine oxides of Zn, Cd or main-group metals, DD-RSH-CAM's gap was always wider than the measured one, by 0.7 eV on average. So this gap may be too wide, and levels may lie nearer one edge or both than is given.", "The remaining notes are on the crystal's structure and ground state.", "The gap in r²SCAN is typically 20 to 30% too narrow, by our tests."], "caution": "Some of these results are doubtful; see the notes after them.", "structure": {"cell": {"a": 13.357, "b": 3.541, "c": 9.724, "beta": 121.08}, "sites": [["Y", "4i", 0.1132, 0, 0.4517], ["Y", "4i", 0.3433, 0, 0.1874], ["Zn", "4i", 0.349, 0, 0.7898], ["O", "4i", 0.0809, 0, 0.6544], ["O", "4i", 0.2548, 0, 0.3677], ["O", "4i", 0.298, 0, 0.9326], ["O", "4i", 0.4546, 0, 0.7211]], "relaxed_in": "r²SCAN", "starting_structure": "a guess, made by putting other elements into another crystal's structure, and relaxing or resizing it with learned potentials"}, "values": {"host_band_gap_eV": 6.03, "stable_charges": [1, -1], "further_charges_may_be_stable": true, "transition_levels": [{"charges": "+1/-1", "above_valence_band_eV": 1.88, "below_conduction_band_eV": 4.14}]}, "ground_state": {"method": "r²SCAN", "program": "our DFT code", "energy_above_hull_meV_per_atom": 63, "magnetic_order": "none"}, "notes_on_the_results": {"notes": ["VASP then ran DD-RSH-CAM on three of the defect's structures and on the perfect cell, with the atoms held. Those are the states that were stable in r²SCAN or might become so, and the hybrid hasn't tested any other charge. The valence-band top is the perfect cell's highest level, moved by r²SCAN's step from its k-point to the true top, and the gap of 6.0 eV is DD-RSH-CAM's by our DFT code. DD-RSH-CAM's share of exact exchange falls from 100% at short range to 26% at long range, which is the inverse of the crystal's electronic permittivity, and is half way between at 0.3 Å.", "As the Fermi level rises through the gap, the defect's charge goes from +1 to −1. (+1/−1) lies 1.88 eV above the valence-band top and 4.14 eV below the conduction-band bottom. It takes more than one electron at once, but there the charge 0 lies 0.03 eV higher, so near that a negative U isn't shown.", "Counting from the valence-band top, the study from r²SCAN's energies, in HSE06's gap of 4.6 eV, has (+1/0) unsettled at 0.29 eV; (0/−1) at 1.00 eV. That puts (0/−1) 3.63 eV below HSE06's conduction-band bottom. That study's energy at a charge of 0 isn't plain r²SCAN's, whose self-interaction tends to spread a carrier. The trapped hole's energy is taken from its orbital, as calculated in the same structure without that carrier.", "At a charge of −1, it has 2 O at 1.88 Å, where Zn had 2 O at 1.84 Å. At a charge of +1, it has 2 O at 1.81 to 1.87 Å, where Zn had 2 O at 1.84 Å, and two O have formed a bond of 1.55 Å.", "At a charge of +1, DD-RSH-CAM leaves a force of 1.6 eV/Å, net of any in the perfect cell, on an atom, so that state might gain up to some tenths of an eV by relaxing. With self-interaction taken out, the study in r²SCAN traps a hole 1.00 eV from the valence-band top, at a charge of 0. Methods can differ by half an eV or more on such a carrier, even on one structure."]}, "run_times": {"this_property": ["Our DFT code, r²SCAN DFPT permittivity and Born charges with their ground state (14 atoms, 54 k-points, further k-points of its own for the field's response): 14 s on 16 vCPUs (AMD EPYC).", "Our DFT code, RPA@r²SCAN dielectric matrix at one q-point with its ground state (14 atoms, 3 k-points, 822 empty bands, 150 eV screening cutoff): 11 s on 16 vCPUs (Intel Xeon).", "Our DFT code, DD-RSH-CAM single point (14 atoms, 36 k-points): 45 s on 16 vCPUs (Intel Xeon).", "Our DFT code, DD-RSH-CAM's screened stand-in single point with band energies (14 atoms, 36 k-points, bands at 2 k-points): 63 s on 16 vCPUs (Intel Xeon).", "Our DFT code, r²SCAN single point (14 atoms, 54 k-points): 9 s on 4 vCPUs (Intel Xeon).", "Our DFT code, HSE06 single point with band energies (14 atoms, 36 k-points, bands at 2 k-points): 43 s on 16 vCPUs (Intel Xeon).", "Our DFT code, r²SCAN single point with band energies (14 atoms, 108 k-points, bands at 4 k-points): 16 s on 4 vCPUs (Intel Xeon).", "Our DFT code, r²SCAN DFPT Γ-point phonons, permittivity and Born charges with their ground state (14 atoms, 54 k-points, further k-points of its own for the field's response): 34 s on 16 vCPUs (AMD EPYC).", "pydefect, finite-size charge corrections, 14 runs: 2 to 3 s each on 4 vCPUs, summing to 31 s.", "Its runs, timed or not, include those on the perfect crystal, and the semilocal search for the defect's structures."]}}